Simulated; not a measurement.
{"formula": "Zr8Sn2C3N3", "space_group": "P-3m1", "property": "relaxed structure and formation energy", "method": {"name": "r²SCAN", "program": "dft", "known_error": "On alloys and other crystals with few anions or none in our tests, it missed measured formation enthalpies by 0.05 eV per atom and volumes by 1.5% on average. Its competing phases and elements may have used any of our builds. Put on one zero, their energies agreed within 0.13 meV per atom in nine of ten, but about one magnetic run in fifty ended in another state."}, "notes": ["A learned potential took the relaxation's first steps, and DFT finished it. No distortion of lower symmetry was looked for, except any that an order of spins or orbitals brings, so the crystal may be unstable against one.", "The values with spin–orbit coupling rest on a further run, with no atom moved. All the others leave it out.", "The hull is built from a list of measured and predicted phases of these elements, in the same method. Most of those were relaxed by a learned potential and then loosely by DFT, which in a few left the potential's cell as it was.", "In our tests the cohesive energies of 22 transition metals missed by 0.4 eV per atom on average, and a compound carries its elements' errors in proportion.", "The states at the Fermi level are averaged over about 0.1 eV.", "A label such as Zr1 counts that element's sites, in the structure's order.", "Our list of phases has no other structure of this formula, so none was compared."], "values": {"formation_energy_eV_per_atom": -1.268, "energy_above_hull_meV_per_atom": 44, "cohesive_energy_eV_per_atom": 6.85, "band_gap_eV": 0.0, "states_at_fermi_level_per_eV_per_atom": 0.28, "unenhanced_sommerfeld_coefficient_mJ_per_K2_per_mol_of_atoms": 0.65, "density_g_per_cm3": 7.19, "volume_Å3_per_atom": 15.08, "magnetic_order": "none", "formation_energy_with_spin_orbit_eV_per_atom": -1.268, "band_gap_with_spin_orbit_eV": 0.0, "states_at_fermi_level_with_spin_orbit_per_eV_per_atom": 0.28, "dimensions_of_bonding": 3, "is_polar": false, "nearest_neighbours_Å": {"Zr–C": 2.25, "Zr–N": 2.28, "Zr–Sn": 3.08}, "neighbours": {"Zr1": "3 C at 2.25 Å, 3 Sn at 3.09 Å and 9 Zr (3 at 3.26 and 6 at 3.32 Å)", "Zr2": "3 N at 2.30 Å, 3 Sn at 3.08 Å and 9 Zr (3 at 3.16 and 6 at 3.32 Å)", "Zr3": "6 C (3 at 2.33 and 3 at 2.41 Å) and 12 Zr (3 at 3.26, 3 at 3.27 and 6 at 3.32 Å) [ZrC₆ octahedron]", "Zr4": "6 N (3 at 2.28 and 3 at 2.34 Å) and 12 Zr (3 at 3.16, 3 at 3.31 and 6 at 3.32 Å) [ZrN₆ octahedron]", "Sn": "6 Zr (3 at 3.08 and 3 at 3.09 Å) and 6 Sn at 3.32 Å [anticuboctahedron]", "C1 and C2": "6 Zr at 2.25 to 2.41 Å", "N1": "6 Zr at 2.34 Å", "N2": "6 Zr (3 at 2.28 and 3 at 2.30 Å)"}, "lowest_mixture_of_other_formulas": [{"formula": "Zr2SnC", "space_group": "P6_3/mmc", "share_of_atoms": 0.5, "formation_energy_eV_per_atom": -0.879, "structure_is_from": "the Materials Project"}, {"formula": "Zr3CN2", "space_group": "Immm", "share_of_atoms": 0.375, "formation_energy_eV_per_atom": -1.675, "structure_is_from": "Alexandria"}, {"formula": "ZrN", "space_group": "P6_3/mmc", "share_of_atoms": 0.125, "formation_energy_eV_per_atom": -1.953, "structure_is_from": "our own calculations"}], "energy_above_that_mixture_meV_per_atom": 44}, "structure": {"cell": {"a": 3.316, "c": 25.344}, "sites": [["Zr", "2c", 0, 0, 0.1565], ["Zr", "2c", 0, 0, 0.3476], ["Zr", "2d", "1/3", "2/3", 0.0522], ["Zr", "2d", "1/3", "2/3", 0.4468], ["Sn", "2d", "1/3", "2/3", 0.2523], ["C", "1a", 0, 0, 0], ["C", "2d", "1/3", "2/3", 0.8904], ["N", "1b", 0, 0, 0.5], ["N", "2d", "1/3", "2/3", 0.6019]], "relaxed_in": "r²SCAN", "before_relaxation": {"source": "a calculated one from the Open Quantum Materials Database", "space_group": "P-3m1", "cell": {"a": 3.324, "c": 25.397}, "sites": [["Zr", "2c", 0, 0, 0.1562], ["Zr", "2c", 0, 0, 0.347], ["Zr", "2d", "1/3", "2/3", 0.0521], ["Zr", "2d", "1/3", "2/3", 0.4466], ["Sn", "2d", "1/3", "2/3", 0.2516], ["C", "1a", 0, 0, 0], ["C", "2d", "1/3", "2/3", 0.8907], ["N", "1b", 0, 0, 0.5], ["N", "2d", "1/3", "2/3", 0.6032]]}}, "notes_on_the_results": {"notes": ["Through its 0 to 6 C and 0 to 6 N, each Zr shares edges with 3 to 12 Zr, and corners with 6 to 9 Zr (Zr–C/N–Zr 92 to 180°). That count leaves out Sn.", "The formation energy is relative to ω-Zr (lower in r²SCAN than its usual form), grey Sn, graphite and N₂ molecules.", "The ZrN in the mixture lies 16 meV per atom below a measured form, which is in space group Fm-3m (COD 1538058).", "No lower state came from starting with parallel spins."]}, "run_times": {"relaxation_and_ground_state": ["The learned potential PET-MAD, first guess at the structure, which DFT may not use (16 atoms): 9 s on 4 vCPUs (AMD EPYC).", "r²SCAN single point, 4 runs (16 atoms): from 10 s (144 k-points, light settings) to 18 s (49 k-points, spin-polarised) on 4 vCPUs (AMD EPYC), summing to 52 s.", "r²SCAN single point (16 atoms, 450 k-points): 10 s on 16 vCPUs (AMD EPYC).", "r²SCAN relaxation (16 atoms, 225 k-points, 6 steps): 12 s on 16 vCPUs (AMD EPYC).", "r²SCAN single point with band energies (16 atoms, 225 k-points, bands at 102 k-points): 13 s on 16 vCPUs (AMD EPYC).", "r²SCAN single point with density of states (16 atoms, 144 k-points, 1,152-point k-mesh for the density of states): 14 s on 16 vCPUs (Intel Xeon).", "r²SCAN+SOC single point with density of states (16 atoms, 144 k-points, 1,152-point k-mesh for the density of states): 35 s on 16 vCPUs (AMD EPYC).", "Together these used 26 vCPU-minutes."]}}